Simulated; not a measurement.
{"formula": "PtF4", "space_group": "Fdd2", "property": "surface energy and band edges", "of": {"face": "(0 0 1)", "terminations": ["2 F, with PtF2 at 1.32 Å beneath it as cut", "PtF2, with 2 F at 1.32 Å beneath it as cut"]}, "method": {"name": "r²SCAN on a slab", "program": "dft"}, "notes": ["The cut parts a slightly buckled plane of atoms, and a face that ends in the whole plane can have very different values.", "The cut breaks 4.5 Pt–F (2.04 Å) bonds per nm², for the two new faces together.", "The slab's two sides differ, so its energy and stress are their means, and any pair of numbers is in the order of the terminations.", "The slab is bare and stoichiometric. A learned potential (PET-OMat) chose its cut.", "The values leave out spin–orbit coupling.", "The remaining notes are on the crystal's structure and ground state.", "In our tests on compounds of Rh, Ir, Pd, Pt or Au with oxygen or a halogen, the gap in r²SCAN was typically 30 to 50% narrower than HSE06's, which may itself be too wide.", "With spin–orbit coupling a gap in r²SCAN is usually too narrow, so it needn't be nearer the real one than the gap without."], "caution": "Some of these results are doubtful; see the notes after them.", "values": {"mean_surface_energy_J_per_m2": null, "ionisation_energy_eV": null, "electron_affinity_eV": null}, "structure": {"cell": {"a": 9.289, "b": 9.564, "c": 5.739}, "sites": [["Pt", "8a", 0, 0, 0], ["F", "16b", 0.1181, 0.0858, 0.7768], ["F", "16b", 0.1199, 0.0878, 0.2601]], "relaxed_in": "r²SCAN", "starting_structure": "a measured one from the Crystallography Open Database", "slab": {"atoms": 60, "thickness_A": 17.2, "surface_cell": {"a": 6.67, "b": 6.67, "gamma": 91.7}}}, "ground_state": {"method": "r²SCAN", "program": "dft", "energy_above_hull_meV_per_atom": 0, "magnetic_order": "none"}, "notes_on_the_results": {"notes": ["As cut, the slab has an electric field inside, from a polar cut or from charge that passes between its sides, and it wasn't relaxed. Another termination of this face needn't have one. Such a field tilts a slab's levels, and makes its energy depend on its thickness. So its figures are unreliable, and none is given as a value."], "on_the_method": {"known_error": "None applies, since it gives no value."}}, "run_times": {"this_property": ["The learned potential PET-OMat, first guess at the structure, which DFT may not use (10 atoms): 9 s on 4 vCPUs (Intel Xeon).", "The learned potential PET-OMat, screening and relaxations of candidate slabs, 6 runs (at most 128 atoms): from 69 s (1 face) to 12 min (13 faces) on 16 vCPUs, summing to 23 min.", "r²SCAN single point, 24 runs: from 20 s (60 atoms, 6 k-points, cell with vacuum) to 8.7 min (100 atoms, 63 k-points, cell with vacuum) on 16 vCPUs (AMD EPYC), summing to 46 min.", "r²SCAN single point, 8 runs: from 9 s (10 atoms, 96 k-points) to 44 s (20 atoms, 160 k-points) on 4 vCPUs (AMD EPYC), summing to 2.5 min.", "r²SCAN relaxation in a fixed cell, 2 runs (cell with vacuum): 42 s (60 atoms, 6 k-points, 7 steps) and 3.2 min (100 atoms, 12 k-points, 8 steps) on 16 vCPUs (AMD EPYC).", "r²SCAN single point with band energies (100 atoms, 20 k-points, bands at 22 k-points, cell with vacuum): 3.9 min on 16 vCPUs (AMD EPYC).", "r²SCAN single point with band energies, 2 runs (10 atoms, bands at 1 k-point): 8 s (4×4×4 k-mesh) and 9 s (105 k-points) on 4 vCPUs (AMD EPYC).", "HSE06 single point with band energies (10 atoms, 105 k-points, bands at 3 k-points): 31 s on 16 vCPUs (AMD EPYC).", "HSE06 single point (60 atoms, 6 k-points, cell with vacuum): 25 min on 16 vCPUs (AMD EPYC).", "Together these used 28 vCPU-hours.", "These runs were for 8 cuts of its faces together."]}}